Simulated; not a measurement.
{"formula": "Co4SnS8", "space_group": "F-43m", "property": "effective masses", "method": {"name": "r²SCAN without spin–orbit coupling or phonons, as the bare bands' conductivity masses, averaged over each edge's carriers at 300 K", "program": "The DFT code and BoltzTraP2 26.3.1"}, "notes": ["The distance to the next band is the least at one k-point, among the states within 0.1 eV of the edge.", "Spin–orbit coupling on its heavy atoms can change the masses markedly.", "Coordinates of k are in the reciprocal axes of the conventional cell."], "caution": "Some of these results are doubtful; see the notes after them.", "structure": {"cell": {"a": 9.742}, "sites": [["Co", "16e", 0.3808, 0.3808, 0.3808], ["Sn", "4a", 0, 0, 0], ["S", "16e", 0.1429, 0.1429, 0.1429], ["S", "16e", 0.6075, 0.6075, 0.6075]], "relaxed_in": "r²SCAN", "starting_structure": "a calculated one from the Alexandria database"}, "values": {"electron_mass_mₑ": 0.4, "electron_density_of_states_mass_mₑ": 0.78, "effective_density_of_conduction_states_at_300_K_per_cm3": 1.7e+19, "conduction_bottom_at": "X", "distance_to_the_next_conduction_band_eV": 0.35, "hole_mass_mₑ": 4.2, "hole_density_of_states_mass_mₑ": 19, "effective_density_of_valence_states_at_300_K_per_cm3": 2.1e+21, "valence_top_at": "near k = (0.54, 0.54, 0)", "distance_to_the_next_valence_band_eV": 0.0}, "ground_state": {"method": "r²SCAN", "program": "dft", "energy_above_hull_meV_per_atom": 48, "magnetic_order": "none"}, "notes_on_the_results": {"notes": ["HSE06 puts the conduction bottom at Γ, so the electrons' masses may differ from these.", "HSE06 puts the valence top at Γ, so the holes' masses may differ from these.", "The gap of these bands, 0.80 eV, is well under HSE06's with spin–orbit coupling, 1.40, but HSE06 can overstate the gaps of such compounds, so either may be the nearer.", "The remaining notes are on the crystal's structure and ground state.", "At its size, the gap in r²SCAN is typically 20 to 40% too narrow, by our tests, and can be under half the real one."], "on_the_method": {"known_error": "We have no test on bands as narrow as its holes', whose masses depend strongly on the functional, and whose real carriers often hop as small polarons."}}, "run_times": {"this_property": ["r²SCAN single point with band energies, 3 runs (13 atoms, 5×5×5 k-mesh): from 7 s (bands at 1 k-point) to 13 s (bands at 27 k-points) on 4 vCPUs (AMD EPYC), summing to 33 s.", "r²SCAN single point with band energies, 4 runs (13 atoms, 5×5×5 k-mesh): from 14 s (bands at 92 k-points) to 35 s (bands at 320 k-points) on 16 vCPUs (AMD EPYC), summing to 93 s.", "BoltzTraP2, band interpolation and Boltzmann transport (13 atoms, 9 bands, 349 irreducible k-points): 11 s on 4 vCPUs (AMD EPYC).", "Together these used 28 vCPU-minutes."]}}